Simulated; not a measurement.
{"material": "amorphous Ta₇₁Ti₁₇Ge₁₂ oxide", "nominal_atomic_percent": {"Ge": 3.58, "O": 70.19, "Ta": 21.16, "Ti": 5.07}, "how_its_cells_were_made": "The learned potential PET-MAD-S 1.6 cooled 6 melts of about 100 atoms (starting temperature 3900 to 4400 K) at 87 to 96 K/ps, with its pressure corrected to DFT's, to 45% of their starting temperature, and then to 300 K in a few ps. VASP, in r²SCAN+rVV10 without spin, then relaxed each glass's atoms and volume at 0 K. Springs kept the hot anions from pairing. So fast a quench leaves more disorder than a real glass has, and the composition may really crystallise or unmix.", "cell": "Number 5 of 6. One cell's values scatter about the glass's.", "atoms_in_the_cell": {"Ge": 4, "O": 68, "Ta": 20, "Ti": 5}, "structure": {"method": "A learned potential's quench, last relaxed in r²SCAN+rVV10 by our DFT code.", "cubic_cell_side_angstrom": 11.154, "positions_angstrom": {"Ge": [[4.7, 7.39, 7.94], [4.68, 6.07, 5.09], [6.62, 3.51, 5.2], [3.25, 3.27, 1.91]], "O": [[3.29, 6.02, 3.94], [5.37, 9.41, 5.53], [3.7, 2.65, 6.56], [9.2, 6.84, 4.01], [7.14, 0.25, 6.16], [1.1, 1.26, 5.32], [0.66, 5.74, 10.91], [4.3, 8.62, 3.2], [5.26, 4.52, 5.54], [1.51, 10.69, 10.28], [1.1, 4.29, 7.47], [1.77, 4.19, 2.16], [0.07, 1.03, 0.5], [9.17, 10.79, 0.65], [3.93, 6.9, 6.43], [8.65, 5.31, 6.94], [7.33, 2.9, 6.64], [0.55, 9.2, 7.6], [11.14, 9.09, 1.52], [0.84, 2.94, 9.9], [5.09, 10.67, 7.99], [3.7, 0.35, 5.97], [0.98, 7.02, 4.3], [7.78, 9.7, 4.16], [3.06, 4.58, 9.95], [6.27, 3.77, 10.37], [6.27, 8.08, 7.71], [1.57, 6.64, 8.59], [0.72, 8.32, 10.52], [7.99, 5.5, 1.76], [5.67, 2.05, 8.61], [10.01, 10.15, 9.64], [4.95, 5.98, 8.9], [1.92, 7.31, 1.87], [3.53, 8.51, 8.69], [9.72, 3.28, 2.36], [6.99, 8.1, 2.05], [9.13, 8.61, 6.31], [4.38, 4.26, 1.1], [10.88, 9.6, 4.62], [9.99, 2.81, 6.65], [8.46, 1.65, 8.69], [7.84, 4.31, 4.25], [9.46, 7.26, 0.55], [8.55, 2.35, 0.12], [2.84, 1.92, 0.84], [3.82, 2.89, 3.49], [10.35, 5.01, 8.83], [6.05, 6.94, 4.44], [10.66, 0.72, 3.01], [7.96, 1.0, 2.48], [5.62, 6.47, 0.36], [6.15, 2.05, 4.37], [7.72, 5.97, 10.0], [6.75, 0.41, 10.56], [10.87, 6.55, 6.46], [2.99, 0.58, 3.6], [9.55, 7.85, 8.7], [10.68, 4.63, 4.63], [8.96, 1.21, 4.84], [7.36, 8.66, 10.7], [10.0, 0.04, 6.76], [1.89, 3.79, 4.86], [2.36, 9.23, 4.6], [7.94, 10.1, 8.31], [10.9, 5.76, 2.35], [5.61, 10.67, 3.37], [2.94, 1.34, 9.07]], "Ta": [[1.7, 1.43, 10.59], [3.87, 10.32, 4.44], [7.5, 6.95, 0.57], [8.11, 10.24, 10.26], [2.83, 2.07, 4.95], [10.55, 4.58, 6.68], [4.26, 1.26, 7.78], [1.28, 4.78, 9.37], [1.64, 8.42, 8.88], [7.21, 2.14, 9.96], [6.28, 8.67, 3.65], [4.9, 5.02, 10.56], [0.15, 7.15, 0.93], [9.16, 4.98, 3.12], [10.34, 7.77, 5.13], [9.55, 1.54, 1.6], [1.24, 5.13, 3.73], [10.72, 0.29, 4.84], [7.21, 0.46, 4.13], [8.9, 6.18, 8.59]], "Ti": [[6.38, 9.87, 7.09], [11.05, 10.2, 0.12], [8.58, 1.58, 6.81], [9.81, 9.59, 7.74], [2.6, 7.78, 3.45]]}}, "density": {"method": "The volume that VASP's r²SCAN+rVV10 gave after the learned potential's quench.", "known_error": "It was 4% from the measured density (root mean square) in 45 oxide glasses and dense films.", "g_per_cm3": 6.27}, "thermal_conductivity": {"method": "Calculated by the harmonic theory of Allen and Feldman, in r²SCAN+rVV10 without spin, by our plane-wave PAW DFT code. That relaxed the cell's atoms again at its volume, to 0.003 eV/Å, and found its force constants by perturbation theory, at 500 eV and Γ. They were interpolated to 4×4×4 wavevectors, with the long-ranged forces of the Born charges. A mode's diffusivity sums its couplings to the others by the heat flux, and we gave that sum's delta function a Gaussian's standard deviation of 1.2 meV, which is four spacings of the lower half of the modes. The modes have Bose–Einstein statistics, and the structure is frozen at every temperature. Anharmonicity, the long free paths of sound waves, any electrons' heat and a film's interfaces are left out.", "known_error": "It usually reads low, and it failed its check on films. For about 55 bulk oxide glasses at room temperature, it gave a median 0.8 of the measured value, and 0.65 to 1.1 for eight in ten. About a quarter of those were measured as diffusivities, which we multiplied by our own heat capacities. For 19 oxide and nitride films the median was 0.8 too, but that range was 0.5 to 1.6, and it predicted the changes between one laboratory's films no better than assuming none. In–Zn and In–Ga–Zn oxides read 0.45 to 0.75, and no oxide of Hf or Zr could be checked. Other temperatures are nearly unchecked, and the cold values can be much lower still, as Si₃N₄'s was at 100 K.", "cautions": ["Some of these results are doubtful; see the notes after them."], "at_300_k_w_per_m_k": 0.66, "along_x_y_and_z_at_300_k_w_per_m_k": [0.584, 0.751, 0.644], "by_temperature_w_per_m_k": {"100 K": 0.355, "150 K": 0.473, "200 K": 0.556, "250 K": 0.615, "300 K": 0.66, "400 K": 0.718, "500 K": 0.753, "600 K": 0.774}, "notes_on_the_results": {"cautions": ["In this cell, some interpolated modes away from Γ are imaginary, and are left out."]}}, "dielectric_response": {"method": "Perturbation theory in r²SCAN+rVV10 by our DFT code, on a shifted 2×2×2 mesh, with the ions' part from the harmonic modes at Γ. One soft mode can dominate that part in a cell.", "known_error": "These weren't themselves checked against measurements. In 356 oxide cells both constants were a median 2% above those of a method in VASP, whose static constant erred by about 25% against measured oxides. That one was 1.6 to 1.8 times too high for five of nine films with much La or Zr, and only 0.4 to 0.6 of the four highest measured constants, those of Nb₂O₅, SrTa₂O₆, LaLuO₃ and a bismuth borate.", "electronic_dielectric_constant": 4.08, "static_dielectric_constant": 17.5, "mean_born_charges_e": {"Ge": 4.0, "O": -2.42, "Ta": 6.18, "Ti": 5.02}}, "run_times": ["r²SCAN+rVV10 relaxation, perturbation theory with a field and Allen–Feldman sums in our DFT code (97 atoms): 548 s on 16 vCPUs (AMD EPYC)."]}